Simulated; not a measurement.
{"formula": "Ba2GaSn4", "space_group": "P2_1/m", "property": "electric field gradients and quadrupole couplings", "method": {"name": "r²SCAN", "program": "dft", "known_error": "In our tests on 74 crystals, 83 quadrupole couplings of various elements lay typically 10% from the measured ones, and within 25% four times in five, though small ones can be far off."}, "notes": ["The gradients are for atoms at rest. Vzz is the tensor's principal value of largest size. A coupling is the size of eQVzz/h, for the isotope's tabulated quadrupole moment Q (Stone, IAEA, INDC(NDS)-0833, 2021). A site's number counts its element's sites in the structure's order.", "Spin–orbit coupling is left out, which can move the gradients at and beside Sn. In our tests it moved some heavy elements' by next to nothing, and Bi's in Bi₂Se₃ by over half.", "The remaining notes are on the crystal's structure and ground state.", "r²SCAN puts grey tin, the reference for Sn, about 0.1 eV per atom too far below white tin, the metal (against the real difference in Mehl et al., arXiv:2010.07168). So a metal's formation energy can be about 0.1 eV too high for each Sn atom, as our fit to measured intermetallics also finds, with a wide scatter. That changes its energy above the hull only where elemental Sn is a competing phase."], "caution": "Some of these results are doubtful; see the notes after them.", "values": {"sites": {"Ba1": {"Vzz_1e21_V_per_m2": 3.73, "asymmetry": 0.86, "isotope": "137Ba", "quadrupole_coupling_size_MHz": 21.3, "highest_NQR_line_MHz": 11.9}, "Ba2": {"Vzz_1e21_V_per_m2": -3.47, "asymmetry": 0.85, "isotope": "137Ba", "quadrupole_coupling_size_MHz": 19.8, "highest_NQR_line_MHz": 11.0}, "Ga": {"Vzz_1e21_V_per_m2": -7.11, "asymmetry": 0.81, "Vzz_axis": "along c", "isotope": "69Ga", "quadrupole_coupling_size_MHz": 29.4, "highest_NQR_line_MHz": 16.2}, "Sn1": {"Vzz_1e21_V_per_m2": -9.91, "asymmetry": 0.1}, "Sn2": {"Vzz_1e21_V_per_m2": -9.61, "asymmetry": 0.04}, "Sn3": {"Vzz_1e21_V_per_m2": -7.89, "asymmetry": 0.32}}}, "structure": {"cell": {"a": 7.121, "b": 7.922, "c": 9.03, "beta": 108.36}, "sites": [["Ba", "2e", 0.2012, 0.25, 0.4202], ["Ba", "2e", 0.2052, 0.25, 0.932], ["Ga", "2e", 0.5942, 0.25, 0.773], ["Sn", "2e", 0.7948, 0.25, 0.083], ["Sn", "2e", 0.7974, 0.25, 0.5642], ["Sn", "4f", 0.4149, 0.5621, 0.7278]], "relaxed_in": "r²SCAN", "starting_structure": "a calculated one from the Alexandria database"}, "ground_state": {"method": "r²SCAN", "program": "dft", "energy_above_hull_meV_per_atom": 89, "magnetic_order": "none"}, "notes_on_the_results": {"notes": ["By Löwdin's projections, Ga's p orbital along the axis of Vzz holds 0.80 electrons, and the two across it 0.68 each on average. These counts move charge from anions to cations, so they compare only between sites with like neighbours, and to about 0.03 electron. In our tests an imbalance of under 0.2 electron followed the gradient poorly.", "At Ba1, Ba2, Sn1, Sn2 and Sn3, a coarser mesh of k-points may change the gradient by up to a quarter, or by 0.04 × 10²¹ V/m² where it is small.", "Where the asymmetry is near 1, Vzz's sign and axis say little."]}, "run_times": {"this_property": ["r²SCAN single point with electric field gradients, 2 runs (14 atoms): 18 s (192 k-points) and 29 s (420 k-points) on 16 vCPUs.", "r²SCAN single point (14 atoms, 192 k-points): 27 s on 16 vCPUs (AMD EPYC).", "Together these used 20 vCPU-minutes."]}}